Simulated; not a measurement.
{"material": "HfNCl on TeO₂", "family": "stacked monolayers of unlike semiconductors", "design": {"first": "TeO2", "second": "HfNCl"}, "what": "The band offsets of one monolayer on another. The barrier for an electron is the second sheet's conduction edge less the first's, and for a hole the first's valence edge less the second's. Where a sheet's two faces are of different elements, the one named last faces the other sheet. A polar sheet's free structure may be given either way up. No sheet's stability was tested. Structures are Cartesian, in Å.", "method": "Each free sheet is relaxed in r²SCAN+rVV10 within its structure type, after a rough relaxation in PBEsol. Its band edges against the vacuum are HSE06's, with r²SCAN's shift by spin–orbit coupling. A slightly strained common cell, relaxed in r²SCAN+rVV10, adds the dipole that joining makes. It stands for a twisted or incommensurate stack, on which the spacing and binding depend. The sheets' mixing of states and screening of each other are left out, as are excitons, and an alloy is one ordered cell. All is in VASP, without spin polarisation.", "check_against_measurements": {"summary": "No barrier for electrons was scored against a measurement in this family. Five between dichalcogenides of Mo, W or Pt were missed by 0.07 eV on average (Baranowski 2017, Li 2021, Catanzaro 2023, Zhao 2024, Zhang 2025). The one that was found for another sheet, from MoS₂ into BN, is converted from two measurements for holes that disagree (Xing 2020, Huberich 2026), and the calculation is 1.3 eV under their mean. The barrier for holes failed its check, mostly through doubtful measurements that it missed by up to 2.8 eV, as from WSe₂ into SnS₂ (Zribi 2019). It was 0.4 to 0.5 eV too small into BN from three dichalcogenides (Ulstrup 2019, Sushko 2020, Magorrian 2022), and 0.4 too large from MoSe₂ into PbI₂ (Xiao 2020). From WS₂ into GaS it is 0.97 eV, against 0.58 for stoichiometric GaS and 0.92 for a sulphur-poor film (Lu 2021). The least change below is a guess from those misses. No binding energy was checked.", "properties": {"barrier for electrons": {"bar": "unchecked", "least_change_taken_as_resolved": "0.6 eV"}}, "failed": {"barrier for holes": "an error in a change of 1.12 eV, against a bar of 0.35 and 1.07 for predicting no change, mostly through three doubtful measurements among nine"}}, "first": {"name": "TeO2", "formula": "TeO2", "structure_type": "as in tellurite", "edges_against_the_facing_vacuum_eV": {"r2SCAN": {"valence": -6.157, "conduction": -3.107}, "HSE06": {"valence": -6.6, "conduction": -2.851}, "HSE06_with_spin_orbit_shift": {"valence": -6.601, "conduction": -2.936}}, "edges_in_this_cell's_zone": ["Γ", "Γ"], "gap_eV": 3.665, "least_direct_gap_eV": 3.665, "vacuum_rise_from_far_to_facing_side_eV": -0.0, "before_relaxing": {"symbols": ["Te", "Te", "O", "O", "O", "O", "O", "O", "Te", "Te", "O", "O"], "cell": [[5.464, 0.0, 0.0], [0.0, 5.607, 0.0], [0.0, 0.0, 18.18818]], "positions": [[5.324668, 4.923507, 10.516627], [0.139332, 0.683493, 7.671553], [4.715432, 4.608954, 8.769145], [4.250992, 3.285702, 11.18818], [0.748568, 0.998046, 9.419035], [3.945008, 0.482202, 11.18818], [1.518992, 5.124798, 7.0], [1.213008, 2.321298, 7.0], [2.871332, 2.120007, 10.516627], [2.592668, 3.486993, 7.671553], [1.983432, 3.801546, 9.419035], [3.480568, 1.805454, 8.769145]]}, "relaxed": {"symbols": ["Te", "Te", "O", "O", "O", "O", "O", "O", "Te", "Te", "O", "O"], "cell": [[5.192909, 0.0, 0.0], [0.0, 5.571095, 0.0], [0.0, 0.0, 17.974703]], "positions": [[5.083525, 4.874988, 10.424034], [0.109384, 0.696107, 7.550669], [4.474066, 4.613458, 8.643875], [4.180796, 3.175455, 10.974703], [0.718843, 0.957636, 9.330829], [3.608567, 0.389907, 10.974703], [1.584341, 5.181187, 7.0], [1.012113, 2.39564, 7.0], [2.705839, 2.08944, 10.424034], [2.48707, 3.481654, 7.550669], [1.877612, 3.743184, 9.330829], [3.315297, 1.827911, 8.643875]]}}, "second": {"name": "HfNCl", "formula": "HfNCl", "structure_type": "like β-ZrNCl", "edges_against_the_facing_vacuum_eV": {"r2SCAN": {"valence": -6.909, "conduction": -4.247}, "HSE06": {"valence": -7.413, "conduction": -4.01}, "HSE06_with_spin_orbit_shift": {"valence": -7.421, "conduction": -4.048}}, "edges_in_this_cell's_zone": ["0.06 Å⁻¹ from Γ", "K"], "gap_eV": 3.373, "least_direct_gap_eV": 3.602, "vacuum_rise_from_far_to_facing_side_eV": -0.0, "before_relaxing": {"symbols": ["Cl", "Hf", "N", "N", "Hf", "Cl"], "cell": [[3.62, 0.0, 0.0], [-1.81, 3.135012, 0.0], [0.0, 0.0, 20.081532]], "positions": [[1.81, 1.045004, 7.0], [0.0, 0.0, 8.740766], [-0.0, 2.090008, 9.190766], [0.0, 0.0, 10.890766], [-0.0, 2.090008, 11.340766], [1.81, 1.045004, 13.081532]]}, "relaxed": {"symbols": ["Cl", "Hf", "N", "N", "Hf", "Cl"], "cell": [[3.563949, 0.0, 0.0], [-1.781974, 3.08647, 0.0], [0.0, 0.0, 20.210818]], "positions": [[1.781974, 1.028823, 7.0], [0.0, -0.0, 8.801975], [0.0, 2.057647, 9.250031], [0.0, -0.0, 10.960787], [0.0, 2.057647, 11.408844], [1.781974, 1.028823, 13.210818]]}}, "alignment": "type II, with electrons in HfNCl and holes in TeO₂, 2.51 eV apart", "barriers_from_first_into_second_eV": {"electron": -1.157, "hole": 0.865}, "stack": {"principal_strains": [[0.0114, -0.0043], [0.0044, -0.0111]], "spacing_A": 3.044, "rigid_binding_meV_per_A2": 13.77, "rise_of_second_sheet_by_the_dipole_eV": -0.045, "before_relaxing": {"symbols": ["Te", "Te", "O", "O", "O", "O", "O", "O", "Te", "Te", "O", "O", "Te", "Te", "O", "O", "O", "O", "O", "O", "Te", "Te", "O", "O", "Te", "Te", "O", "O", "O", "O", "O", "O", "Te", "Te", "O", "O", "Te", "Te", "O", "O", "O", "O", "O", "O", "Te", "Te", "O", "O", "Te", "Te", "O", "O", "O", "O", "O", "O", "Te", "Te", "O", "O", "Te", "Te", "O", "O", "O", "O", "O", "O", "Te", "Te", "O", "O", "Cl", "Hf", "N", "N", "Hf", "Cl", "Cl", "Hf", "N", "N", "Hf", "Cl", "Cl", "Hf", "N", "N", "Hf", "Cl", "Cl", "Hf", "N", "N", "Hf", "Cl", "Cl", "Hf", "N", "N", "Hf", "Cl", "Cl", "Hf", "N", "N", "Hf", "Cl", "Cl", "Hf", "N", "N", "Hf", "Cl", "Cl", "Hf", "N", "N", "Hf", "Cl", "Cl", "Hf", "N", "N", "Hf", "Cl", "Cl", "Hf", "N", "N", "Hf", "Cl", "Cl", "Hf", "N", "N", "Hf", "Cl", "Cl", "Hf", "N", "N", "Hf", "Cl", "Cl", "Hf", "N", "N", "Hf", "Cl", "Cl", "Hf", "N", "N", "Hf", "Cl", "Cl", "Hf", "N", "N", "Hf", "Cl", "Cl", "Hf", "N", "N", "Hf", "Cl"], "cell": [[12.319406, 0.0, 0.0], [-5.942908, 14.189964, 0.0], [0.0, 0.0, 27.173521]], "positions": [[1.533408, 5.125126, 10.424034], [-0.253864, 11.429832, 7.550669], [1.543592, 5.791278, 8.643875], [0.348012, 6.668853, 10.974703], [-0.264049, 10.763681, 9.330829], [-1.966247, 8.372568, 10.974703], [3.245791, 8.182391, 7.0], [0.931532, 9.886105, 7.0], [-0.041864, 8.473351, 10.424034], [1.321407, 8.081607, 7.550669], [1.810134, 8.525713, 9.330829], [-0.53059, 8.029245, 8.643875], [6.630361, 2.760132, 10.424034], [4.843089, 9.064838, 7.550669], [6.640546, 3.426284, 8.643875], [5.444965, 4.303859, 10.974703], [4.832904, 8.398687, 9.330829], [3.130706, 6.007574, 10.974703], [8.342744, 5.817397, 7.0], [6.028485, 7.521111, 7.0], [5.05509, 6.108357, 10.424034], [6.41836, 5.716613, 7.550669], [6.907088, 6.160719, 9.330829], [4.566363, 5.664251, 8.643875], [11.727314, 0.395138, 10.424034], [-2.379363, 6.699844, 7.550669], [11.737499, 1.06129, 8.643875], [10.541918, 1.938865, 10.974703], [-2.389548, 6.033693, 9.330829], [8.227659, 3.64258, 10.974703], [1.120292, 3.452403, 7.0], [-1.193967, 5.156117, 7.0], [10.152043, 3.743363, 10.424034], [-0.804092, 3.351619, 7.550669], [-0.315365, 3.795725, 9.330829], [9.663316, 3.299257, 8.643875], [-1.438046, 12.220108, 10.424034], [2.71759, 4.33485, 7.550669], [-1.427862, 12.88626, 8.643875], [-2.623442, 13.763835, 10.974703], [2.707405, 3.668699, 9.330829], [1.005207, 1.277586, 10.974703], [6.217245, 1.087409, 7.0], [3.902986, 2.791123, 7.0], [2.929591, 1.378369, 10.424034], [4.292861, 0.986625, 7.550669], [4.781589, 1.430731, 9.330829], [2.440864, 0.934263, 8.643875], [3.658907, 9.855114, 10.424034], [7.814544, 1.969856, 7.550669], [3.669091, 10.521266, 8.643875], [2.473511, 11.398841, 10.974703], [7.804358, 1.303705, 9.330829], [0.159252, 13.102556, 10.974703], [5.37129, 12.912379, 7.0], [8.99994, 0.426129, 7.0], [2.083636, 13.203339, 10.424034], [3.446906, 12.811595, 7.550669], [3.935633, 13.255701, 9.330829], [1.594909, 12.759233, 8.643875], [8.75586, 7.49012, 10.424034], [-5.350817, 13.794826, 7.550669], [8.766045, 8.156272, 8.643875], [7.570464, 9.033847, 10.974703], [-5.361002, 13.128675, 9.330829], [5.256205, 10.737562, 10.974703], [-1.851162, 10.547385, 7.0], [-4.165421, 12.251099, 7.0], [7.180589, 10.838345, 10.424034], [-3.775547, 10.446601, 7.550669], [-3.286819, 10.890707, 9.330829], [6.691862, 10.394239, 8.643875], [7.577619, 5.491236, 20.173521], [9.630852, 5.491236, 18.371546], [8.577136, 3.717491, 17.92349], [9.630852, 5.491236, 16.212734], [8.577136, 3.717491, 15.764677], [7.577619, 5.491236, 13.962703], [7.52342, 1.943745, 20.173521], [9.576653, 1.943745, 18.371546], [8.522937, 0.17, 17.92349], [9.576653, 1.943745, 16.212734], [8.522937, 0.17, 15.764677], [7.52342, 1.943745, 13.962703], [4.579065, 10.812473, 20.173521], [6.632299, 10.812473, 18.371546], [5.578582, 9.038727, 17.92349], [6.632299, 10.812473, 16.212734], [5.578582, 9.038727, 15.764677], [4.579065, 10.812473, 13.962703], [4.524866, 7.264982, 20.173521], [6.5781, 7.264982, 18.371546], [5.524384, 5.491236, 17.92349], [6.5781, 7.264982, 16.212734], [5.524384, 5.491236, 15.764677], [4.524866, 7.264982, 13.962703], [4.470668, 3.717491, 20.173521], [6.523901, 3.717491, 18.371546], [5.470185, 1.943745, 17.92349], [6.523901, 3.717491, 16.212734], [5.470185, 1.943745, 15.764677], [4.470668, 3.717491, 13.962703], [4.416469, 0.17, 20.173521], [6.469703, 0.17, 18.371546], [-0.526922, 12.586218, 17.92349], [6.469703, 0.17, 16.212734], [-0.526922, 12.586218, 15.764677], [4.416469, 0.17, 13.962703], [1.526313, 12.586218, 20.173521], [3.579546, 12.586218, 18.371546], [2.52583, 10.812473, 17.92349], [3.579546, 12.586218, 16.212734], [2.52583, 10.812473, 15.764677], [1.526313, 12.586218, 13.962703], [1.472114, 9.038727, 20.173521], [3.525348, 9.038727, 18.371546], [2.471632, 7.264982, 17.92349], [3.525348, 9.038727, 16.212734], [2.471632, 7.264982, 15.764677], [1.472114, 9.038727, 13.962703], [1.417916, 5.491236, 20.173521], [3.471149, 5.491236, 18.371546], [2.417433, 3.717491, 17.92349], [3.471149, 5.491236, 16.212734], [2.417433, 3.717491, 15.764677], [1.417916, 5.491236, 13.962703], [1.363717, 1.943745, 20.173521], [3.416951, 1.943745, 18.371546], [2.363234, 0.17, 17.92349], [3.416951, 1.943745, 16.212734], [2.363234, 0.17, 15.764677], [1.363717, 1.943745, 13.962703], [-1.580638, 10.812473, 20.173521], [0.472596, 10.812473, 18.371546], [-0.581121, 9.038727, 17.92349], [0.472596, 10.812473, 16.212734], [-0.581121, 9.038727, 15.764677], [-1.580638, 10.812473, 13.962703], [-1.634836, 7.264982, 20.173521], [0.418397, 7.264982, 18.371546], [-0.635319, 5.491236, 17.92349], [0.418397, 7.264982, 16.212734], [-0.635319, 5.491236, 15.764677], [-1.634836, 7.264982, 13.962703], [10.630371, 3.717491, 20.173521], [0.364199, 3.717491, 18.371546], [11.629888, 1.943745, 17.92349], [0.364199, 3.717491, 16.212734], [11.629888, 1.943745, 15.764677], [10.630371, 3.717491, 13.962703], [10.576172, 0.17, 20.173521], [0.31, 0.17, 18.371546], [5.632781, 12.586218, 17.92349], [0.31, 0.17, 16.212734], [5.632781, 12.586218, 15.764677], [10.576172, 0.17, 13.962703], [-4.63339, 12.586218, 20.173521], [-2.580156, 12.586218, 18.371546], [-3.633873, 10.812473, 17.92349], [-2.580156, 12.586218, 16.212734], [-3.633873, 10.812473, 15.764677], [-4.63339, 12.586218, 13.962703], [7.631817, 9.038727, 20.173521], [-2.634355, 9.038727, 18.371546], [8.631334, 7.264982, 17.92349], [-2.634355, 9.038727, 16.212734], [8.631334, 7.264982, 15.764677], [7.631817, 9.038727, 13.962703]]}, "relaxed": {"symbols": ["Te", "Te", "O", "O", "O", "O", "O", "O", "Te", "Te", "O", "O", "Te", "Te", "O", "O", "O", "O", "O", "O", "Te", "Te", "O", "O", "Te", "Te", "O", "O", "O", "O", "O", "O", "Te", "Te", "O", "O", "Te", "Te", "O", "O", "O", "O", "O", "O", "Te", "Te", "O", "O", "Te", "Te", "O", "O", "O", "O", "O", "O", "Te", "Te", "O", "O", "Te", "Te", "O", "O", "O", "O", "O", "O", "Te", "Te", "O", "O", "Cl", "Hf", "N", "N", "Hf", "Cl", "Cl", "Hf", "N", "N", "Hf", "Cl", "Cl", "Hf", "N", "N", "Hf", "Cl", "Cl", "Hf", "N", "N", "Hf", "Cl", "Cl", "Hf", "N", "N", "Hf", "Cl", "Cl", "Hf", "N", "N", "Hf", "Cl", "Cl", "Hf", "N", "N", "Hf", "Cl", "Cl", "Hf", "N", "N", "Hf", "Cl", "Cl", "Hf", "N", "N", "Hf", "Cl", "Cl", "Hf", "N", "N", "Hf", "Cl", "Cl", "Hf", "N", "N", "Hf", "Cl", "Cl", "Hf", "N", "N", "Hf", "Cl", "Cl", "Hf", "N", "N", "Hf", "Cl", "Cl", "Hf", "N", "N", "Hf", "Cl", "Cl", "Hf", "N", "N", "Hf", "Cl", "Cl", "Hf", "N", "N", "Hf", "Cl"], "cell": [[12.319406, 0.0, 0.0], [-5.942908, 14.189964, 0.0], [0.0, 0.0, 27.233089]], "positions": [[1.525405, 5.130423, 10.416547], [-0.246714, 11.424967, 7.559642], [1.560689, 5.789524, 8.636161], [0.34741, 6.669271, 10.965491], [-0.280467, 10.76792, 9.341043], [-1.966047, 8.383015, 10.961796], [3.2411, 8.181318, 7.002226], [0.932008, 9.888856, 7.0153], [-0.038535, 8.466014, 10.429159], [1.317513, 8.09287, 7.548846], [1.81235, 8.53038, 9.331613], [-0.528045, 8.025136, 8.646844], [6.623941, 2.763455, 10.415509], [4.849475, 9.058552, 7.558807], [6.658358, 3.421405, 8.634027], [5.449307, 4.303504, 10.955238], [4.815933, 8.401139, 9.340594], [3.135834, 6.004949, 10.978221], [8.338014, 5.820082, 7.0], [6.027101, 7.523152, 7.012015], [5.06085, 6.099439, 10.426568], [6.415309, 5.72774, 7.545788], [6.909315, 6.165161, 9.327125], [4.566263, 5.661242, 8.645366], [11.716413, 0.398301, 10.410698], [-2.371664, 6.695806, 7.557657], [11.751358, 1.056002, 8.63007], [10.545047, 1.938758, 10.963807], [-2.404825, 6.037555, 9.339009], [8.232535, 3.641599, 10.974628], [1.116377, 3.453037, 7.000575], [-1.195871, 5.157422, 7.011725], [10.156622, 3.735024, 10.425572], [-0.807757, 3.362578, 7.544948], [-0.313727, 3.799679, 9.325458], [9.662767, 3.292669, 8.645004], [-1.447261, 12.225693, 10.41301], [2.724818, 4.329148, 7.560849], [-1.410982, 12.884536, 8.632028], [-2.632291, 13.757515, 10.95328], [2.691398, 3.671758, 9.342369], [1.008676, 1.272643, 10.957447], [6.212396, 1.086635, 7.003227], [3.903429, 2.794688, 7.015064], [2.934174, 1.36774, 10.426705], [4.288099, 0.997317, 7.54689], [4.78157, 1.434087, 9.329805], [2.442131, 0.9323, 8.644153], [3.652978, 9.856309, 10.413455], [7.821198, 1.963478, 7.560962], [3.683029, 10.515579, 8.633195], [2.474219, 11.392944, 10.962861], [7.7885, 1.30587, 9.342696], [0.160564, 13.105975, 10.971942], [5.36548, 12.914987, 7.000592], [8.998538, 0.427668, 7.012478], [2.088356, 13.191208, 10.429695], [3.442657, 12.82251, 7.546558], [3.935621, 13.259118, 9.328595], [1.594722, 12.75539, 8.647687], [8.748144, 7.494006, 10.410082], [-5.343114, 13.788181, 7.558592], [8.782971, 8.149922, 8.627922], [7.565218, 9.027858, 10.930999], [-5.377133, 13.128512, 9.338775], [5.265293, 10.740062, 10.954042], [-1.854454, 10.548266, 7.000869], [-4.166628, 12.252677, 7.010307], [7.187952, 10.83169, 10.418877], [-3.779733, 10.456809, 7.542641], [-3.285152, 10.896148, 9.323684], [6.693773, 10.393246, 8.63747], [7.577143, 5.497793, 20.232077], [9.630144, 5.490175, 18.425967], [8.575555, 3.725859, 17.972508], [9.629744, 5.479766, 16.261725], [8.576395, 3.718193, 15.807298], [7.577463, 5.487125, 13.992768], [7.523021, 1.950848, 20.233004], [9.576955, 1.943097, 18.425503], [8.52108, 0.180769, 17.974851], [9.578716, 1.93419, 16.258208], [8.5209, 0.169833, 15.8109], [7.525909, 1.93303, 13.996978], [4.578322, 10.81888, 20.232827], [6.632422, 10.81245, 18.427772], [5.57711, 9.048565, 17.973736], [6.634008, 10.805974, 16.264101], [5.57899, 9.04055, 15.811526], [4.572077, 10.807643, 14.023275], [4.524531, 7.271574, 20.232046], [6.57751, 7.263178, 18.425508], [5.523144, 5.498602, 17.972887], [6.577408, 7.25238, 16.26211], [5.524349, 5.489817, 15.807009], [4.526006, 7.264267, 13.996309], [4.470127, 3.724444, 20.233089], [6.524347, 3.71614, 18.426021], [5.468706, 1.954042, 17.974495], [6.526699, 3.7071, 16.258362], [5.467521, 1.943913, 15.808743], [4.463213, 3.707304, 14.006915], [4.415657, 0.176085, 20.232416], [6.469416, 0.169995, 18.427048], [-0.528466, 12.595329, 17.97216], [6.470952, 0.161694, 16.264132], [-0.526145, 12.588468, 15.808187], [4.423065, 0.169492, 14.008029], [1.52533, 12.59255, 20.232385], [3.579525, 12.586278, 18.427931], [2.524595, 10.822048, 17.973295], [3.580836, 12.57946, 16.265782], [2.528144, 10.814635, 15.809551], [1.528226, 12.580231, 14.015148], [1.471716, 9.045812, 20.232402], [3.524829, 9.037317, 18.425853], [2.470257, 7.273338, 17.974089], [3.524791, 9.026485, 16.261543], [2.471848, 7.264492, 15.808884], [1.476636, 9.030394, 13.99014], [1.417122, 5.498046, 20.232814], [3.471801, 5.490172, 18.426086], [2.415645, 3.727415, 17.974517], [3.47394, 5.482849, 16.260575], [2.417303, 3.716678, 15.810312], [1.417994, 5.483294, 14.011707], [1.362663, 1.950125, 20.232338], [3.416904, 1.942865, 18.42746], [2.361875, 0.1781, 17.972913], [3.418513, 1.933131, 16.266303], [2.364753, 0.172126, 15.80778], [1.369556, 1.946162, 14.016708], [-1.581023, 10.81953, 20.231831], [0.472809, 10.811457, 18.424581], [-0.581593, 9.047832, 17.973747], [0.473435, 10.801286, 16.258102], [-0.581344, 9.037689, 15.80873], [-1.578355, 10.80251, 13.991752], [-1.635658, 7.272066, 20.233005], [0.419245, 7.26446, 18.427204], [-0.637804, 5.502573, 17.974094], [0.42188, 7.256727, 16.261142], [-0.636817, 5.494116, 15.810176], [-1.633283, 7.2498, 14.010961], [10.629716, 3.72404, 20.231935], [0.363797, 3.717565, 18.425991], [-0.690571, 1.952218, 17.972933], [0.363222, 3.709326, 16.263746], [-0.687331, 1.944424, 15.810352], [10.634792, 3.712556, 14.004824], [10.575698, 0.177227, 20.232865], [0.310651, 0.168528, 18.425904], [5.631058, 12.596201, 17.975001], [0.311959, 0.158914, 16.259112], [5.631051, 12.586346, 15.810068], [10.575199, 0.159326, 13.998422], [-4.633739, 12.592922, 20.232574], [-2.579956, 12.585017, 18.424768], [-3.635215, 10.821562, 17.974082], [-2.578999, 12.575093, 16.257362], [-3.635675, 10.811103, 15.810266], [-4.633566, 12.582499, 13.990443], [7.631123, 9.04523, 20.232588], [-2.633312, 9.038048, 18.427069], [8.629652, 7.275086, 17.973438], [-2.629903, 9.030182, 16.262774], [8.630545, 7.266221, 15.81001], [7.631739, 9.034517, 14.02699]]}}, "run_times": ["r²SCAN+rVV10 relaxation of a free sheet in VASP, on 6×6 k-points (12 atoms): 1,991 s on 16 vCPUs (AMD EPYC).", "r²SCAN and HSE06 bands of a free sheet in VASP, on 10×8 k-points (12 atoms): 600 s on 60 vCPUs (AMD EPYC).", "r²SCAN bands of a free sheet with spin–orbit coupling in VASP, on 10×8 k-points (12 atoms): 339 s on 60 vCPUs (AMD EPYC).", "r²SCAN+rVV10 relaxation of a free sheet in VASP, on 9×9 k-points (6 atoms): 499 s on 16 vCPUs (AMD EPYC).", "r²SCAN and HSE06 bands of a free sheet in VASP, on 18×18 k-points (6 atoms): 1,221 s on 16 vCPUs (AMD EPYC).", "r²SCAN bands of a free sheet with spin–orbit coupling in VASP, on 36×36 k-points (6 atoms): 380 s on 16 vCPUs (AMD EPYC).", "r²SCAN+rVV10 search for the stack's spacing in VASP, on 2×2 k-points (168 atoms): 18,259 s on 60 vCPUs (AMD EPYC).", "r²SCAN+rVV10 relaxation of the stack in VASP, on 2×2 k-points, 2 runs (168 atoms): 3,556 to 5,650 s each on 60 vCPUs (AMD EPYC).", "r²SCAN+rVV10 energy and dipole of the stack in VASP, on 2×2 k-points (168 atoms): 3,481 s on 60 vCPUs (AMD EPYC).", "r²SCAN+rVV10 energy and dipole of the stack's lower sheet in VASP, on 2×2 k-points (72 atoms): 974 s on 60 vCPUs (AMD EPYC).", "r²SCAN+rVV10 energy and dipole of the stack's upper sheet in VASP, on 2×2 k-points (96 atoms): 890 s on 60 vCPUs (Intel Xeon)."]}